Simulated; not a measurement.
{"formula": "HfZr3O8", "space_group": "I-42m", "property": "point defect", "of": {"defect": "Zr on Hf's site"}, "method": {"name": "DD-RSH-CAM supercell at one k-point, with the atoms relaxed from where r²SCAN left them after a search in PBEsol, and corrected for its size, with r²SCAN's changes of energy in a larger supercell of 144 atoms", "program": "VASP 6.6.1, with our DFT code for the band gap and the permittivities, and pydefect 0.10.1 for the correction", "known_error": "This sort of defect wasn't checked systematically, but donors' levels deeper than 0.1 eV were 0.4 eV from measured ones on average, and anion vacancies' 0.2 eV; those tests had no larger supercell and no relaxation in the hybrid."}, "notes": ["Charges from +2 to −2 were calculated, in a supercell of 60 atoms whose images lie 9.6 Å apart. There, at one mean-value k-point, away from Γ, VASP relaxed 18 defect structures with PBEsol, and then, with r²SCAN, the best at each charge that the defect held. A relaxation stops, often at its first step in the second functional, once it is predicted to gain under 4 meV more in the first or 8 meV in the second, and that gain is counted. One that runs out of steps may have up to 50 meV left. The size correction (after Kumagai and Oba) uses a static permittivity of 18 to 86 by axis.", "Where Zr has a partly filled d or f shell, its levels are less sure, since its starting structures and spins are r²SCAN's, and a hybrid too can misplace such a shell.", "An electron that might trap itself beside it wasn't sought. This Zr has no valence electron left to give once the defect's charge is 0, so at +2 the further holes are on the host's atoms, some of which may have formed a new bond. Only the nearest neighbours are listed, so longer bonds may be left out.", "The remaining notes are on the crystal's structure and ground state.", "The gap in r²SCAN is typically 20 to 30% too narrow, by our tests."], "structure": {"cell": {"a": 5.084, "c": 10.444}, "sites": [["Hf", "2a", 0, 0, 0], ["Zr", "2b", 0, 0, 0.5], ["Zr", "4d", 0, 0.5, 0.25], ["O", "8i", 0.2487, 0.2487, 0.098], ["O", "8i", 0.2501, 0.2501, 0.8487]], "relaxed_in": "r²SCAN", "starting_structure": "an ordered model of a disordered alloy, made by putting other elements into a structure from the Materials Project or the Crystallography Open Database and relaxing it with the learned potential PET-OMat"}, "values": {"host_band_gap_eV": 6.82, "stable_charges": [2, 0], "transition_levels": [{"charges": "+2/0", "above_valence_band_eV": 1.94, "below_conduction_band_eV": 4.88}]}, "ground_state": {"method": "r²SCAN", "program": "our DFT code", "energy_above_hull_meV_per_atom": 32, "magnetic_order": "none"}, "notes_on_the_results": {"notes": ["VASP then relaxed the perfect cell and four of the defect's structures in DD-RSH-CAM, on the same lattice. The perfect cell's atoms moved by up to 0.03 Å, which gained 0.04 eV, and the defect's structures were given the same moves beforehand. The valence-band top is the perfect cell's highest level, moved by r²SCAN's step from its k-point to the true top. The gap of 6.82 eV is DD-RSH-CAM's by our DFT code on r²SCAN's structure, plus the 0.05 eV by which relaxing widened it at the cell's k-point. These values leave out spin–orbit coupling, which hardly changes the ground state's gap. DD-RSH-CAM's share of exact exchange falls from 100% at short range to 20% at long range, which is the inverse of the crystal's electronic permittivity, and is half way between at 0.3 Å. Where a band edge is made of d levels whose shell isn't full, DD-RSH-CAM's gap can be far too wide: by 1 to 3 eV in the monoxides from MnO to NiO (Liu et al., 2020, J. Phys.: Condens. Matter 32, 015502). In our tests it is 0.7 eV too wide in TiO₂, whose shell is empty, and in LiCoO₂, whose cobalt has no moment, it is 6.5 eV where HSE06 gives 4.2.", "With r²SCAN, VASP also relaxed the states that are stable or nearly so in a larger supercell, of 144 atoms whose images lie 12.0 Å apart, and corrected them likewise. That changed their energies by +0.03 eV at +2, −0.11 eV at +1 and 0.00 eV at 0. DD-RSH-CAM wasn't run in that cell, and its energies at those charges are given the same changes.", "As the Fermi level rises through the gap, the defect's charge goes from +2 to 0. (+2/0) lies 1.94 eV above the valence-band top and 4.88 eV below the conduction-band bottom. It takes more than one electron at once (negative U), and there the charge +1 lies 0.57 eV higher. No negative state was found to be stable in the gap.", "Counting from the valence-band top, the study from r²SCAN's energies, in HSE06's gap of 5.8 eV, has (+2/0) at 1.16 eV. That puts (+2/0) 4.67 eV below HSE06's conduction-band bottom.", "At a charge of 0, it has 8 O at 2.06 to 2.43 Å, where Hf had 8 O at 2.05 to 2.42 Å. At a charge of +2, it has 7 O at 2.00 to 2.31 Å, where Hf had 8 O at 2.05 to 2.42 Å, and lies 0.3 Å off the site, and one O atom has moved 1.2 Å off its site.", "The defect's own relaxation in DD-RSH-CAM gained 0.09 eV at +2, 0.11 eV at +1 and 0.00 eV at 0.", "In the study in r²SCAN, but for the move of the valence-band top to HSE06's, the last hole at a charge of +2 is bound hardly more deeply, if at all, than one that traps itself in the perfect crystal, which gains 0.64 eV with its self-interaction avoided. So it may belong or pass to the host, and that charge may not be stable."]}, "run_times": {"this_property": ["Our DFT code, r²SCAN DFPT permittivity and Born charges with their ground state (12 atoms, 75 k-points, 75-point k-mesh for the density and further k-points of its own for the field's response): 12 s on 4 vCPUs (AMD EPYC).", "Our DFT code, RPA@r²SCAN dielectric matrix at one q-point with its ground state (12 atoms, 9 k-points, 1,212 empty bands, 150 eV screening cutoff): 22 s on 16 vCPUs (AMD EPYC).", "Our DFT code, DD-RSH-CAM single point (12 atoms, 75 k-points): 22 s on 16 vCPUs (AMD EPYC).", "Our DFT code, DD-RSH-CAM's screened stand-in single point with band energies (12 atoms, 75 k-points, bands at 7 k-points): 78 s on 16 vCPUs (AMD EPYC).", "Our DFT code, HSE06 single point with band energies (12 atoms, 75 k-points, bands at 7 k-points): 78 s on 16 vCPUs (AMD EPYC).", "Our DFT code, r²SCAN single point with band energies (12 atoms, 147 k-points, bands at 4 k-points): 10 s on 4 vCPUs (AMD EPYC).", "Our DFT code, r²SCAN DFPT Γ-point phonons, permittivity and Born charges with their ground state (12 atoms, 75 k-points, 75-point k-mesh for the density and further k-points of its own for the field's response): 21 s on 16 vCPUs (AMD EPYC).", "pydefect, finite-size charge corrections, 28 runs: 1 to 3 s each on 4 vCPUs (AMD EPYC), summing to 54 s.", "Its runs, timed or not, include those on the perfect crystal, and the semilocal search for the defect's structures."]}}